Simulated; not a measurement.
{"formula": "Ba3YAl2O8", "space_group": "P2/c", "property": "band gap", "method": {"name": "HSE06, without phonons or spin–orbit coupling", "program": "dft", "known_error": "We have no test on such magnets, and in our tests on 44 magnetic insulators of 3d metals HSE06 missed the measured gap by 0.7 eV on average."}, "notes": ["The least direct gap is taken within one spin.", "HSE06's band edges were sought on its k-mesh, at points where the ground state's bands lie at or near their edges, and where its own levels pointed to a narrower gap. So a place that symmetry doesn't fix is usually taken from those bands, and is only rough.", "Coordinates of k are in the reciprocal axes of the conventional cell.", "The remaining notes are on the crystal's structure and ground state.", "r²SCAN can choose the wrong magnetic order, or give one to a crystal that really has none."], "caution": "The crystal's structure or ground state is in some doubt; see the notes after the results.", "structure": {"cell": {"a": 7.449, "b": 5.87, "c": 10.195, "beta": 94}, "sites": [["Ba", "2e", 0, 0.2235, 0.25], ["Ba", "4g", 0.3308, 0.2516, 0.582], ["Y", "2f", 0.5, 0.251, 0.25], ["Al", "4g", 0.2304, 0.2489, 0.9108], ["O", "4g", 0.0026, 0.2239, 0.6331], ["O", "4g", 0.2789, 0.2526, 0.0824], ["O", "4g", 0.3292, 0.4929, 0.8465], ["O", "4g", 0.3394, 0.0106, 0.8478]], "relaxed_in": "r²SCAN", "starting_structure": "a calculated one from the Alexandria database"}, "values": {"band_gap_eV": 2.32, "gap_type": "indirect", "valence_top_at": "near k = (0.17, 0.1, −0.27)", "conduction_bottom_at": "zone-boundary point k = (0.5, 0, 0)", "least_direct_gap_eV": 2.41, "least_direct_gap_at": "Γ", "sizes_of_the_largest_moments_within_atomic_spheres_μB": {"O": 0.42}}, "ground_state": {"method": "r²SCAN", "program": "dft", "energy_above_hull_meV_per_atom": 64, "band_gap_eV": 1.21, "magnetic_order": "ferromagnetic", "kind_of_order_is_decided_in_this_method": false}, "notes_on_the_results": {"notes": ["Both edges belong to the minority spin.", "The remaining notes are on the crystal's structure and ground state.", "The crystal's relaxation began in space group P-3m1 with 14 atoms in the primitive cell, and didn't keep that symmetry.", "The magnetic order is undecided, since the lowest states are too close to rank with confidence.", "The gap depends on the order: in r²SCAN and on the same k-points, another state, with opposed spins and no net moment, has a gap that is 0.07 eV wider."]}, "run_times": {"this_property": ["HSE06 single point with band energies (28 atoms, 18 k-points, bands at 8 k-points, spin-polarised): 77 s on 16 vCPUs (AMD EPYC)."]}}